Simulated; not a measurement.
{"formula": "C7H6N4S", "space_group": "P-1", "property": "orbital make-up of the electronic states", "method": {"name": "r²SCAN+rVV10, with Löwdin's projections of the states", "program": "our DFT code", "known_error": "In our tests on 61 crystals, our DFT code and VASP agreed within 0.05 eV on a centre and 1 point on a share nine times in ten, but another choice of orbitals often changes a share by 10 to 60% of itself, and typically moves a centre by 0.1 eV, or by 0.3 for an early metal's d and 0.7 for a metal's p."}, "notes": ["Our DFT code projects the states on free atoms' orbitals, made orthogonal by Löwdin's method, and our own script averages over energy, so counts and shares are approximate.", "A shell's centre is the mean energy of the middle 80% of its filled states, over all its element's atoms, and its marks are the means around their 10% and 90% points. Its count includes its share of the bonds, so a formally empty shell has one too.", "What a shell has below the lowest energy that is counted, as in the 2s bands of N, O and F, is left out, so its count can be short.", "Energies are from the valence-band top, and states are counted down to −12 eV. A shell may have gaps between its marks, so its centre is a mean and needn't be a level. Weight in a distant band can pull a mark far out, and the centre too.", "The shares of the highest filled and the lowest empty state are means over any states that are degenerate with them. Those within 0.3 eV can differ, since a flatter band nearby can outweigh that state.", "The rest of the states lies in shells that aren't named, such as most elements' outer s, or in no orbital, as between the atoms.", "The remaining notes are on the crystal's structure and ground state.", "In a crystal of molecules, the gap in r²SCAN+rVV10 was typically 35 to 45% narrower than by G₀W₀ in our tests."], "structure": {"cell": {"a": 3.784, "b": 8.569, "c": 11.742, "alpha": 86.89, "beta": 89.66, "gamma": 83.25}, "sites": [["C", "2i", 0.0303, 0.249, 0.2408], ["C", "2i", 0.06, 0.6794, 0.6548], ["C", "2i", 0.0564, 0.0316, 0.8261], ["C", "2i", 0.0744, 0.9047, 0.7444], ["C", "2i", 0.1766, 0.3571, 0.1673], ["C", "2i", 0.3184, 0.3351, 0.0583], ["C", "2i", 0.3461, 0.7699, 0.472], ["H", "2i", 0.2175, 0.9245, 0.1527], ["H", "2i", 0.129, 0.7753, 0.4106], ["H", "2i", 0.186, 0.1303, 0.7905], ["H", "2i", 0.1898, 0.9892, 0.9062], ["H", "2i", 0.5013, 0.867, 0.452], ["H", "2i", 0.4867, 0.3425, 0.5318], ["N", "2i", 0.003, 0.4677, 0.357], ["N", "2i", 0.2064, 0.7864, 0.5861], ["N", "2i", 0.2135, 0.9222, 0.6412], ["N", "2i", 0.4435, 0.3145, 0.9692], ["S", "2i", 0.1757, 0.5296, 0.2375]], "relaxed_in": "r²SCAN+rVV10", "starting_structure": "a measured one from the Crystallography Open Database"}, "values": {"filled_shells": {"C 2p": {"electrons_per_atom": 2.7, "centre_eV": -5.28, "lower_mark_eV": -9.8, "upper_mark_eV": -1.7}, "H 1s": {"electrons_per_atom": 0.6, "centre_eV": -4.98, "lower_mark_eV": -8.1, "upper_mark_eV": -2.9}, "N 2p": {"electrons_per_atom": 3.3, "centre_eV": -4.08, "lower_mark_eV": -8.7, "upper_mark_eV": -1.1}, "S 3p": {"electrons_per_atom": 3.4, "centre_eV": -4.07, "lower_mark_eV": -8.2, "upper_mark_eV": -1.2}}, "shares_within_0.3_eV_of_the_valence_band_top_percent": {"N 2p": 52, "C 2p": 37, "H 1s": 7, "S 3p": 2, "the rest": 2}, "shares_within_0.3_eV_of_the_conduction_band_bottom_percent": {"N 2p": 42, "C 2p": 35, "S 3p": 20, "the rest": 3}, "shares_of_the_highest_filled_state_percent": {"N 2p": 51, "C 2p": 39, "H 1s": 7, "S 3p": 1, "the rest": 2}, "shares_of_the_lowest_empty_state_percent": {"N 2p": 41, "C 2p": 34, "S 3p": 22, "the rest": 3}}, "ground_state": {"method": "r²SCAN+rVV10", "program": "our DFT code", "energy_above_hull_meV_per_atom": 306, "magnetic_order": "none"}, "notes_on_the_results": {"notes": ["The remaining notes are on the crystal's structure and ground state.", "Its volume ends 6% smaller and its cell's c ends 6% shorter than in the measured structure from which it began. The calculation leaves out thermal and zero-point expansion."]}, "run_times": {"this_property": ["Our DFT code, r²SCAN+rVV10 single point with density of states (36 atoms, 63 k-points, 525-point k-mesh for the density of states): 1.7 min on 16 vCPUs (Intel Xeon)."]}}